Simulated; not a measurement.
{"formula": "Y2AsO", "space_group": "Pmmn", "property": "plasma frequency and Fermi velocity", "method": {"name": "r²SCAN", "program": "The DFT code and BoltzTraP2 26.3.1", "known_error": "In our tests on 28 metals, its plasma frequencies missed the measured ones by 13% in the median and were mostly too high, most of all in the magnets Fe and FeSn, at 1.7 and 2.6 times the measured."}, "notes": ["BoltzTraP2 interpolated the bands from 540 irreducible k-points. The sums over the Fermi surface are at 300 K, without spin–orbit coupling. The plasma frequency is Drude's, unscreened. All electrons are taken to have one mean free path λ, which isn't calculated. Correlations that make electrons heavier are left out."], "caution": "Some of these results are doubtful; see the notes after them.", "values": {"plasma_frequency_eV": 2.23, "rms_fermi_velocity_1e5_m_per_s": 3.5, "resistivity_times_mean_free_path_1e-16_ohm_m2": 36.4, "lowest_plasma_frequency_eV": 0.26, "highest_plasma_frequency_eV": 3.25, "resistivity_times_mean_free_path_along_best_axis_1e-16_ohm_m2": 16.8, "resistivity_times_mean_free_path_along_worst_axis_1e-16_ohm_m2": null}, "structure": {"origin_choice": 2, "cell": {"a": 3.858, "b": 4.171, "c": 10.424}, "sites": [["Y", "2a", 0.25, 0.25, 0.106], ["Y", "2b", 0.25, 0.75, 0.4026], ["As", "2a", 0.25, 0.25, 0.8239], ["O", "2a", 0.25, 0.25, 0.4822]], "relaxed_in": "r²SCAN", "starting_structure": "a calculated one from the Alexandria database"}, "ground_state": {"method": "r²SCAN", "program": "dft", "energy_above_hull_meV_per_atom": 44, "magnetic_order": "none"}, "notes_on_the_results": {"notes": ["The plasma frequency is 3.25 eV along b, 2.06 along a and 0.26 along c, with a root mean square of 2.23. On their own k-mesh, these sums have 0.32 states per eV and atom at the Fermi level.", "The resistivity times λ is 16.8 × 10⁻¹⁶ Ω m² along b, 44.5 along a and 2300 along c, with a harmonic mean of 36.4. A product of over 999 isn't given as a value, since it is only rough, and the k-mesh's noise can make it far too low."]}, "run_times": {"this_property": ["r²SCAN single point with band energies (8 atoms, 288 k-points, bands at 90 k-points): 16 s on 4 vCPUs (AMD EPYC).", "r²SCAN single point with band energies, 4 runs (8 atoms, 288 k-points): from 7 s (bands at 540 k-points) to 12 s (bands at 320 k-points) on 16 vCPUs (AMD EPYC), summing to 40 s.", "BoltzTraP2, band interpolation and Boltzmann transport, 3 runs (8 atoms, 2 bands): from 3 s (90 irreducible k-points) to 3 s (540 irreducible k-points) on 4 vCPUs (AMD EPYC), summing to 9 s.", "Together these used 12 vCPU-minutes."]}}